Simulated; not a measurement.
{"formula": "RhPTe", "space_group": "Pca2_1", "property": "relaxed structure and formation energy", "method": {"name": "r²SCAN", "program": "dft", "known_error": "On compounds other than oxides and halides in our tests, it missed measured formation enthalpies by 0.06 eV per atom and volumes by 1.6% on average. Its competing phases and elements may have used any of our builds. Put on one zero, their energies agreed within 0.13 meV per atom in nine of ten, but about one magnetic run in fifty ended in another state."}, "notes": ["A learned potential took the relaxation's first steps, and DFT finished it. No distortion of lower symmetry was looked for, except any that an order of spins or orbitals brings, so the crystal may be unstable against one.", "The values with spin–orbit coupling rest on a further run, with no atom moved. All the others leave it out.", "The hull is built from a list of measured and predicted phases of these elements, in the same method. Most of those were relaxed by a learned potential and then loosely by DFT, which in a few left the potential's cell as it was.", "In our tests the cohesive energies of 22 transition metals missed by 0.4 eV per atom on average, and a compound carries its elements' errors in proportion.", "The formation energy is relative to fcc Rh, black P (measured enthalpies usually start from red P or else from white P, which lies higher) and trigonal Te."], "caution": "Some of these results are doubtful; see the notes after them.", "values": {"formation_energy_eV_per_atom": -0.586, "energy_above_hull_meV_per_atom": 23, "cohesive_energy_eV_per_atom": 4.29, "band_gap_eV": 0.7, "gap_is_direct": false, "least_direct_gap_eV": 1.26, "density_g_per_cm3": 7.74, "volume_Å3_per_atom": 18.69, "magnetic_order": "none", "formation_energy_with_spin_orbit_eV_per_atom": -0.58, "band_gap_with_spin_orbit_eV": 0.65, "least_direct_gap_with_spin_orbit_eV": 1.16, "dimensions_of_bonding": 3, "is_polar": true, "nearest_neighbours_Å": {"Rh–P": 2.38, "P–Te": 2.51}, "neighbours": {"Rh": "3 P (1 at 2.38, 1 at 2.40 and 1 at 2.42 Å) and 3 Te (1 at 2.64, 1 at 2.67 and 1 at 2.71 Å) [RhP₃Te₃ octahedron, angles 81 to 100°]", "P": "3 Rh (1 at 2.38, 1 at 2.40 and 1 at 2.42 Å) and 1 Te at 2.51 Å", "Te": "1 P at 2.51 Å and 3 Rh (1 at 2.64, 1 at 2.67 and 1 at 2.71 Å)"}, "lowest_mixture_of_other_formulas": [{"formula": "RhP2", "space_group": "P2_1/c", "share_of_atoms": 0.5, "formation_energy_eV_per_atom": -0.741, "structure_is_from": "the Materials Project"}, {"formula": "RhTe2", "space_group": "C2/m", "share_of_atoms": 0.5, "formation_energy_eV_per_atom": -0.469, "structure_is_by_analogy": true}], "energy_above_that_mixture_meV_per_atom": 18}, "structure": {"cell": {"a": 6.064, "b": 6.105, "c": 6.059}, "sites": [["Rh", "4a", 0.0196, 0.2226, 0], ["P", "4a", 0.1216, 0.1184, 0.3709], ["Te", "4a", 0.1162, 0.6417, 0.1094]], "relaxed_in": "r²SCAN", "before_relaxation": {"source": "a calculated one from the Alexandria database", "space_group": "Pca2_1", "cell": {"a": 6.09, "b": 6.126, "c": 6.085}, "sites": [["Rh", "4a", 0.0205, 0.2224, 0], ["P", "4a", 0.1222, 0.1181, 0.3693], ["Te", "4a", 0.1165, 0.6413, 0.109]]}}, "notes_on_the_results": {"notes": ["Through its 3 P, Rh shares corners with 6 Rh (Rh–P–Rh 116 to 118°). That count leaves out Te.", "The crystal lies 23 meV per atom above another structure of this formula, one from Alexandria in space group Pbca. That structure has a formation energy of −0.610 eV per atom and 19.0 Å³ per atom, and is listed with 24 atoms in its primitive cell. On its own mesh of k-points, that structure's gap is 0.8 eV in r²SCAN (a full calculation, which looks between those k-points, may find it up to 1 eV narrower, or closed).", "The RhTe₂ in the mixture lies 37 meV per atom below a measured form, which is in space group Pa-3 (COD 4124648).", "No moments survive from a start with parallel spins.", "The band gap is indirect, from a point near k = (0.39, 0.37, 0) to a point near k = (0, 0.13, 0). The least direct gap lies at a point near k = (0.29, 0.4, 0). Here k is in the reciprocal axes of the conventional cell.", "Without spin–orbit coupling, a narrow gap in r²SCAN of a compound of Sb, Te, Hg or Tl can be too wide as well as too narrow."]}, "run_times": {"relaxation_and_ground_state": ["The learned potential PET-MAD, first guess at the structure, which DFT may not use (12 atoms): 11 s on 4 vCPUs (Intel Xeon).", "r²SCAN single point, 4 runs (12 atoms): from 10 s (54 k-points) to 33 s (6×6×6 k-mesh) on 4 vCPUs (AMD EPYC), summing to 90 s.", "r²SCAN relaxation (12 atoms, 96 k-points, 6 steps): 11 s on 16 vCPUs (AMD EPYC).", "r²SCAN single point with band energies (12 atoms, 96 k-points, bands at 127 k-points): 15 s on 16 vCPUs (AMD EPYC).", "r²SCAN single point with band energies, 3 runs (12 atoms, 96 k-points): from 18 s (bands at 10 k-points) to 33 s (bands at 37 k-points) on 4 vCPUs (AMD EPYC), summing to 78 s.", "r²SCAN+SOC single point with band energies (12 atoms, 54 k-points, bands at 17 k-points): 19 s on 16 vCPUs (AMD EPYC).", "Together these used 24 vCPU-minutes."]}}